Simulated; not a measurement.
{"material": "HfO2 with Al on 12.5% of the cation sites, Si on 6.25% of the cation sites and compensating vacancies on 3.12% of the O sites, stress-free", "series": ["Fluorite oxides with 4 Al on cation sites, 2 Si on cation sites and 2 anion vacancies, in a cell of 32 formula units, stress-free: the host changes", "HfO2 with 2n Al on cation sites, n Si on cation sites and n anion vacancies, in a cell of 32 formula units, stress-free: the number n changes", "HfO2 with 4 X on cation sites, 2 Si on cation sites and 2 anion vacancies, in a cell of 32 formula units, stress-free: the element X changes", "HfO2 with 4 Al on cation sites, 2 X on cation sites and 2 anion vacancies, in a cell of 32 formula units, stress-free: the element X changes"], "method": "Plane-wave PAW DFT in our DFT code, with static nuclei, in a neutral periodic cell of 32 formula units, Hf26Al4Si2O62. Structures were searched with the learned potential PET-MAD, which also proposed the steps, and relaxed on r²SCAN+rVV10's forces at the k-point (¼, ¼, ¼). Values in r²SCAN, PBEsol and LDA are each relaxed again in that functional, on its own lattice, and HSE06's are single points on the r²SCAN+rVV10 structures. Energies, gaps and charges are taken on four k-points that include Γ, after a search for lower electronic states, which also tries spin in the main method, and in the others if the gap is narrow. A gap is between the last filled and the first empty level there, a defect's included. The smooth cutoff is centred at 570 eV, or 510 eV in HSE06. The cell's edges are free and its angles held. The polar phase's long axis is a, its polar and spacer layers alternate along b, and its polar axis is c. Space groups are those of the pure oxides. The starting state was tested for a plateau by relaxing its atoms further, towards 0.001 eV/Å, and then its cell if they moved, and any fall of over 0.5 meV per formula unit was kept. The reversed states and any minimum on a route weren't tested so. The cations are in one fixed quasi-random arrangement. Coordinations are Hoppe's effective ones, with their weighted bond lengths. The dopants' and vacancies' sites aren't searched again in the reversed state, so it can differ in energy. Uniform reversal is a climbing elastic band on which the rows of anions along c are held in step, as is the ions' net shift along a and b. The atoms are otherwise free. A barrier is its top over the starting state. That top wasn't tested for a second unstable direction, so a lower way may lie beside it. The polarisation is half the charge that a reversal moves along c, by Berry phases. Those phases, and the images' and the reversed state's energies, are at (¼, ¼, ¼). The steepest slope is the field along c at which the band's own path would run downhill throughout. Nothing is relaxed in a field, so it only estimates the intrinsic coercive field. Real films switch by nuclei and moving walls, at lower fields. The free path holds no atoms, and its barrier depends on the cell's size. It was searched with PET-MAD, on which its way between the saddles rests. The other methods have only the saddle that is highest in the main one.", "known_errors": ["The checks against measurements give mean differences, for r²SCAN+rVV10 unless another method is named. Our marks were set beforehand. A value's is in brackets, and changes between compositions or stresses have to be within 50% of their size, with 80% going the right way.", "The polarisation by the tetragonal route, against spontaneous ones inferred from Y-doped HfO2 films: 12% off on 3 values (mark 20%). This met our marks.", "That polarisation, against √3 times the remanent one of (111) HfO2 films with Ce, Y or Zr: 2.1 times as large on 5 values (mark 20%); the changes are 46% off; 2 of 2 go the right way. This missed our marks. A remanent value counts only the part of a film that is polar and switches.", "The steepest slope of a uniform reversal's energy against its polarisation, on the route where it's least, against the coercive fields along c of (111) HfO2 films with Ce, Y or Zr: 7.7 times as large on 5 values (mark 50%). This missed our marks. Films switch by nuclei and moving walls.", "Barriers have no measured values. Other dopants weren't checked, nor the effects of vacancies or strain.", "VASP's r²SCAN+rVV10 differs by 4% on 22 barriers (of 74 meV per formula unit on average).", "In undoped crystals, on 24 barriers (of 106 meV per formula unit on average), the differences from the RPA are 5% for r²SCAN+rVV10, 7% for r²SCAN, 5% for PBEsol, 9% for LDA and 12% for HSE06.", "The free path is searched twice, the second time harder, and the lower sound one is kept. ", "Our DFT code warns that the Berry phases' mesh is coarse, but 2×2×4 k-points changed 15 polarisations by 0.3% at most.", "Another quasi-random arrangement of the dopants changed 48 uniform barriers by 11% on average, and 37 meV per formula unit at most."], "doubts": ["Some of these results are doubtful; see the notes after them."], "starting_state": {"r²SCAN+rVV10": {"a_b_c_A": [5.232, 4.976, 5.005], "volume_per_cation_site_A3": 32.57, "by_element": {"Al": {"coordination": 4.7, "bond_A": 1.885, "bader_charge_e": 2.59}, "Hf": {"bond_A": 2.104, "bader_charge_e": 2.72}, "Si": {"coordination": 5.0, "bond_A": 1.732, "bader_charge_e": 3.31}, "O": {"coordination": 2.9, "bond_A": 2.03, "bader_charge_e": -1.41}}, "mean_anion_shifts_from_fluorite_A": {"tetragonal_along_a": 0.383, "polar_along_c": 0.175, "antipolar_along_c": 0.28}}, "gap_eV": {"r²SCAN+rVV10": 4.35, "HSE06": 5.49}}, "uniform_reversal": {"by the tetragonal structure": {"motion": "The threefold oxygens go back through their fluorite sites, and the same layers end polar.", "no_band_to_a_reversed_state": "In r²SCAN+rVV10 the reversed state relaxed to a structure nearer to the tetragonal phase. It ended 0.45 Å rms from the pure tetragonal phase, with 5 atoms over 0.7 Å from its sites, and 22% of the way to the antipolar phase."}, "with the layers changing roles": {"motion": "The spacer layers turn polar as the polar ones turn into spacers. Halfway is the Pbcn structure, or the tetragonal one where the antipolar shift vanishes.", "barrier_meV_per_formula_unit": {"r²SCAN+rVV10": 86.6, "PBEsol": 85.5, "HSE06": 59.2}, "HSE06_along_the_band": {"about": "The r²SCAN+rVV10 top is image 12, where the start is 0. HSE06 was run on each inner image whose r²SCAN+rVV10 energy over the start is positive and exceeds 80% of HSE06's at that top, and its highest counts as its top. Its own path wasn't relaxed.", "energy_by_image_meV_per_formula_unit": {"2": 59.2, "3": 48.3, "4": 45.3, "5": 41.6, "6": 33.1, "11": 19.7, "12": 54.1, "13": 35.4, "14": 18.3, "15": 23.2, "23": 40.7}}, "polarisation_uC_per_cm2": {"r²SCAN+rVV10": 39.6, "r²SCAN": 36.9, "PBEsol": 40.0, "LDA": 42.3}, "reversed_state's_energy_meV_per_formula_unit": {"r²SCAN+rVV10": -24.0, "r²SCAN": -18.7, "PBEsol": -24.9, "LDA": -31.7}, "no_field": "In r²SCAN+rVV10, r²SCAN, PBEsol and LDA the band takes another way, or is too irregular for one.", "antipolar_shift_near_halfway_A": {"r²SCAN+rVV10": 0.3, "r²SCAN": 0.31, "PBEsol": 0.26, "LDA": 0.08}, "r²SCAN+rVV10": {"anions'_mean_travel_against_the_cations_A": 0.419, "effective_charge_of_an_anion_over_that_travel_e": -1.98, "images": {"charge_switched_uC_per_cm2": [0.0, 4.5, 10.0, 16.3, 22.4, 27.5, 31.9, 35.5, 39.2, 39.8, 38.0, 36.6, 36.1, 36.8, 34.4, 33.2, 37.9, 41.6, 46.0, 51.0, 55.6, 58.2, 60.6, 64.3, 68.9, 73.8, 79.2], "energy_meV_per_formula_unit": [0.0, 16.9, 63.4, 57.8, 57.8, 57.1, 50.3, 32.1, 24.1, 21.1, 21.5, 53.7, 86.5, 68.0, 50.4, 49.0, 35.6, 14.0, 4.1, -3.4, -1.6, 22.8, 42.2, 43.7, 19.8, -8.5, -24.0], "largest_force_left_eV_per_A": 0.08}}, "top": {"r²SCAN+rVV10": {"a_b_c_A": [5.568, 4.822, 5.109], "volume_per_cation_site_A3": 34.3, "by_element": {"Al": {"bond_A": 1.876, "bader_charge_e": 2.59}, "Hf": {"coordination": 5.6, "bond_A": 2.069, "bader_charge_e": 2.72}, "Si": {"coordination": 4.9, "bond_A": 1.733, "bader_charge_e": 3.3}, "O": {"coordination": 2.6, "bond_A": 2.0, "bader_charge_e": -1.41}}, "mean_anion_shifts_from_fluorite_A": {"tetragonal_along_a": 0.524, "polar_along_c": -0.021, "antipolar_along_c": 0.351}}, "gap_eV": {"r²SCAN+rVV10": 3.73, "HSE06": 4.82}}}, "across the cation planes": {"motion": "The threefold oxygens go on through a plane of cations, by the Pbcm structure. That moves charge the opposite way to the other two routes.", "no_band_to_a_reversed_state": "In r²SCAN+rVV10 the reversed state relaxed to a structure nearer to the tetragonal phase. It ended 0.43 Å rms from the pure tetragonal phase, with 6 atoms over 0.7 Å from its sites, and 31% of the way to the monoclinic phase."}}, "lowest_free_path_found": {"search": "PET-MAD relaxed 6 paths, towards 1 reversed state. The one that was kept, by its r²SCAN+rVV10 top, began as the route with the layers changing roles, taken as a moving front. It has 5 high summits in PET-MAD, of which r²SCAN+rVV10 refined 2.", "barrier_meV_per_formula_unit": {"r²SCAN+rVV10": 37.6, "HSE06": 30.2}, "PET-MAD": {"deepest_well_on_the_way_under_both_polar_states_meV_per_formula_unit": 14}, "r²SCAN+rVV10": {"barrier_eV_per_cell": 1.2, "barrier_over_the_lowest_uniform_one": 0.43, "rows_of_oxygen_at_the_top": {"under a fifth of the way": 8, "on their way": 8, "over four fifths of the way": 0}}, "top": {"r²SCAN+rVV10": {"a_b_c_A": [5.28, 4.954, 5.033], "volume_per_cation_site_A3": 32.92, "by_element": {"Al": {"bond_A": 1.875, "bader_charge_e": 2.59}, "Hf": {"coordination": 6.1, "bond_A": 2.098, "bader_charge_e": 2.71}, "Si": {"coordination": 5.3, "bond_A": 1.773, "bader_charge_e": 3.31}, "O": {"coordination": 2.9, "bond_A": 2.032, "bader_charge_e": -1.41}}, "mean_anion_shifts_from_fluorite_A": {"tetragonal_along_a": 0.404, "polar_along_c": 0.093, "antipolar_along_c": 0.314}}, "gap_eV": {"r²SCAN+rVV10": 4.08, "HSE06": 5.22}}}, "changes": {"from": "HfO2, stress-free", "the barrier to uniform reversal with the layers changing roles, in meV per formula unit": {"r²SCAN": -1.0, "HSE06": 7.2, "methods_agree_on_the_sign": "no among these, but there is no value in LDA"}, "the barrier on the lowest free path found, in meV per formula unit": {"r²SCAN+rVV10": -23.3, "methods_agree_on_the_sign": "yes among these, but there is no value in r²SCAN, PBEsol and LDA", "note": "The two paths lead to different reversed states, by different routes, which the methods can rank differently."}}, "r²SCAN+rVV10_structure_at_the_top_with_the_layers_changing_roles": {"cell_A": [[11.136, 0.0, 0.0], [0.0, 9.644, 0.0], [0.0, 0.0, 10.219]], "fractional_positions": {"Al": "0.0409 0.0014 0.0083; 0.5353 0.4896 0.5000; 0.4559 0.7586 0.7751; 0.7303 0.5173 0.2523", "Hf": "0.0330 0.9959 0.5122; 0.9714 0.2449 0.2639; 0.9736 0.2415 0.7649; 0.0399 0.4981 0.0177; 0.0318 0.4982 0.5084; 0.9771 0.7534 0.2565; 0.9700 0.7546 0.7652; 0.2171 0.9956 0.2601; 0.2268 0.9938 0.7714; 0.2857 0.2593 0.0186; 0.2705 0.2542 0.5205; 0.2222 0.5034 0.7605; 0.2844 0.7490 0.0146; 0.2922 0.7300 0.5061; 0.5234 0.0074 0.0225; 0.5227 0.9728 0.5445; 0.4780 0.2519 0.7575; 0.5395 0.5178 0.9835; 0.4768 0.7272 0.2653; 0.7231 0.0049 0.2607; 0.7235 0.9903 0.7744; 0.7891 0.2529 0.0168; 0.7761 0.2341 0.5106; 0.7176 0.5023 0.7421; 0.7858 0.7517 0.0120; 0.7823 0.7451 0.5027", "Si": "0.2032 0.5083 0.2658; 0.4017 0.2751 0.2779", "O": "0.1792 0.1238 0.1057; 0.0918 0.1311 0.3671; 0.1721 0.1149 0.6159; 0.0759 0.1086 0.8635; 0.0837 0.3966 0.1881; 0.1894 0.4061 0.4095; 0.0841 0.3765 0.6604; 0.1764 0.3845 0.9197; 0.1864 0.6052 0.1169; 0.0837 0.6086 0.3407; 0.1689 0.6194 0.6051; 0.0797 0.6177 0.8572; 0.0711 0.9007 0.1609; 0.1721 0.8776 0.4147; 0.0819 0.8838 0.6721; 0.1699 0.8847 0.9283; 0.4441 0.1926 0.1428; 0.3287 0.1469 0.3519; 0.4147 0.1296 0.6093; 0.3366 0.1281 0.8771; 0.3116 0.3863 0.1947; 0.4347 0.3605 0.4100; 0.3287 0.3649 0.6717; 0.4242 0.3745 0.9163; 0.4338 0.6395 0.0908; 0.3120 0.6271 0.3224; 0.4296 0.6146 0.5586; 0.3305 0.6464 0.8381; 0.3346 0.8722 0.1709; 0.4241 0.8586 0.4183; 0.3397 0.8576 0.6740; 0.4262 0.8643 0.9249; 0.6739 0.1198 0.1046; 0.6644 0.0983 0.6128; 0.5754 0.1144 0.8580; 0.6785 0.6015 0.1028; 0.6511 0.2544 0.3834; 0.5750 0.3831 0.6478; 0.6732 0.3890 0.9156; 0.5856 0.5646 0.3359; 0.6740 0.5964 0.5710; 0.5663 0.6276 0.8307; 0.5713 0.8889 0.1799; 0.6643 0.8940 0.4209; 0.5719 0.8601 0.6896; 0.6673 0.8890 0.9371; 0.9338 0.1373 0.0947; 0.8502 0.1118 0.3580; 0.9230 0.1261 0.6073; 0.8217 0.1433 0.8488; 0.8122 0.3704 0.1892; 0.9197 0.3595 0.4310; 0.8255 0.3587 0.6782; 0.9292 0.3667 0.9306; 0.9313 0.6434 0.0927; 0.8262 0.6331 0.3367; 0.9218 0.6334 0.5993; 0.8182 0.6436 0.8430; 0.8243 0.8682 0.1737; 0.9262 0.8582 0.4178; 0.8255 0.8642 0.6631; 0.9229 0.8803 0.9200"}}, "notes_on_the_results": {"doubts": ["On the route with the layers changing roles, in r²SCAN+rVV10, r²SCAN, PBEsol and LDA, an atom ends on another site than its own, as when it fills a vacancy. That hop is part of the route's energies and of the charge that it moves.", "In LDA the band with the layers changing roles doubles back, so its top (58.4 meV per formula unit) isn't counted as this route's barrier.", "r²SCAN+rVV10 found no saddle near the free path's top, which was only relaxed across PET-MAD's path, and wasn't relaxed in other functionals.", "The free path's top lies at 1.14 eV a cell in PET-MAD and 1.21 in r²SCAN+rVV10, where an atom has moved 0.65 Å from the path. So the search is a poor guide here, and it wasn't tested that this saddle still joins the two states."]}, "run_times": ["tighter r²SCAN+rVV10 relaxations of the phases in our DFT code, 13 runs (94 atoms): 51 to 151 s each on 8 vCPUs (AMD EPYC, Intel Xeon).", "one route's r²SCAN+rVV10 relaxations and elastic bands in our DFT code, with starts and steps from PET-MAD, 3 runs (94 atoms): 775 to 6,456 s each on 8 vCPUs (Intel Xeon).", "a search for paths with PET-MAD, and its r²SCAN+rVV10 saddles in our DFT code, 2 runs (94 atoms): 1,935 to 4,899 s each on 16 vCPUs (AMD EPYC, Intel Xeon).", "r²SCAN+rVV10 single points in our DFT code, with a search for lower electronic states and Bader charges (94 atoms): 2,147 s on 8 vCPUs (Intel Xeon).", "the phases, bands and saddle relaxed again in r²SCAN, in our DFT code, with steps from PET-MAD (94 atoms): 2,513 s on 8 vCPUs (Intel Xeon).", "tighter r²SCAN relaxations of the phases in our DFT code (94 atoms): 392 s on 8 vCPUs (Intel Xeon).", "r²SCAN single points in our DFT code, with a search for lower electronic states (94 atoms): 703 s on 8 vCPUs (Intel Xeon).", "the phases, bands and saddle relaxed again in PBEsol, in our DFT code, with steps from PET-MAD (94 atoms): 1,962 s on 8 vCPUs (Intel Xeon).", "tighter PBEsol relaxations of the phases in our DFT code (94 atoms): 304 s on 8 vCPUs (AMD EPYC).", "PBEsol single points in our DFT code, with a search for lower electronic states (94 atoms): 252 s on 8 vCPUs (Intel Xeon).", "the phases, bands and saddle relaxed again in LDA, in our DFT code, with steps from PET-MAD (94 atoms): 6,341 s on 8 vCPUs (AMD EPYC 9755).", "tighter LDA relaxations of the phases in our DFT code (94 atoms): 198 s on 8 vCPUs (AMD EPYC 9755).", "LDA single points in our DFT code, with a search for lower electronic states (94 atoms): 123 s on 8 vCPUs (AMD EPYC 9755).", "HSE06 single points in our DFT code, with a search for lower electronic states (94 atoms): 2,127 s on 16 vCPUs (AMD EPYC).", "r²SCAN+rVV10 single points in our DFT code, with a search for lower electronic states and Berry phases (94 atoms): 4,481 s on 8 vCPUs (Intel Xeon).", "r²SCAN single points in our DFT code, with a search for lower electronic states and Berry phases (94 atoms): 1,620 s on 8 vCPUs (AMD EPYC).", "PBEsol single points in our DFT code, with a search for lower electronic states and Berry phases (94 atoms): 486 s on 8 vCPUs (Intel Xeon).", "LDA single points in our DFT code, with a search for lower electronic states and Berry phases (94 atoms): 525 s on 8 vCPUs (AMD EPYC 9755).", "r²SCAN+rVV10 single points in our DFT code, with a search for lower electronic states (94 atoms): 429 s on 8 vCPUs (Intel Xeon).", "HSE06 single points in our DFT code, with a search for lower electronic states (94 atoms): 92 s on one H100."]}